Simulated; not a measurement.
{"formula": "Y4PSe2S", "space_group": "P2/m", "property": "relaxed structure and formation energy", "method": {"name": "r²SCAN", "program": "dft", "known_error": "On compounds other than oxides and halides in our tests, it missed measured formation enthalpies by 0.06 eV per atom and volumes by 1.6% on average. Its competing phases and elements may have used any of our builds. Put on one zero, their energies agreed within 0.13 meV per atom in nine of ten, but about one magnetic run in fifty ended in another state."}, "notes": ["A learned potential took the relaxation's first steps, and DFT finished it. No distortion of lower symmetry was looked for, except any that an order of spins or orbitals brings, so the crystal may be unstable against one.", "The hull is built from a list of measured and predicted phases of these elements, in the same method. Most of those were relaxed by a learned potential and then loosely by DFT, which in a few left the potential's cell as it was.", "In our tests the cohesive energies of 22 transition metals missed by 0.4 eV per atom on average, and a compound carries its elements' errors in proportion.", "The states at the Fermi level are averaged over about 0.1 eV.", "A label such as Y1 counts that element's sites, in the structure's order.", "The formation energy is relative to hcp Y (ferromagnetic in r²SCAN, unlike the real metal; the moments lower that metal by about 40 meV per Y atom), black P (measured enthalpies usually start from red P or else from white P, which lies higher), trigonal Se and orthorhombic S₈.", "Our list of phases has no other structure of this formula, so none was compared."], "values": {"formation_energy_eV_per_atom": -2.11, "energy_above_hull_meV_per_atom": 0, "cohesive_energy_eV_per_atom": 5.59, "band_gap_eV": 0.0, "states_at_fermi_level_per_eV_per_atom": 0.36, "unenhanced_sommerfeld_coefficient_mJ_per_K2_per_mol_of_atoms": 0.85, "density_g_per_cm3": 5.2, "volume_Å3_per_atom": 23.02, "magnetic_order": "none", "dimensions_of_bonding": 3, "is_polar": false, "nearest_neighbours_Å": {"Y–P": 2.73, "Y–S": 2.77, "Y–Se": 2.92}, "neighbours": {"Y1": "1 P at 2.73 Å, 2 S at 2.77 Å and 3 Se (2 at 2.93 and 1 at 2.96 Å) [YPS₂Se₃ octahedron, angles 85 to 93°]", "Y2": "2 P at 2.74 Å, 1 S at 2.78 Å and 3 Se (1 at 2.92 and 2 at 2.95 Å) [YP₂SSe₃ octahedron, angles 85 to 93°]", "P": "6 Y (2 at 2.73 and 4 at 2.74 Å)", "Se1": "6 Y (2 at 2.92 and 4 at 2.93 Å)", "Se2": "6 Y (4 at 2.95 and 2 at 2.96 Å)", "S": "6 Y (4 at 2.77 and 2 at 2.78 Å)"}, "shortest_distances_of_other_pairs_Å": {"Y–Y": 3.76}, "lowest_mixture_of_other_formulas": [{"formula": "Y6PSe3S2", "space_group": "C2/m", "share_of_atoms": 0.6, "formation_energy_eV_per_atom": -2.128, "structure_is_from": "Alexandria"}, {"formula": "Y8P3Se4S", "space_group": "R-3m", "share_of_atoms": 0.4, "formation_energy_eV_per_atom": -2.081, "structure_is_from": "Alexandria"}], "energy_above_that_mixture_meV_per_atom": -1}, "structure": {"cell": {"a": 6.918, "b": 3.997, "c": 7.049, "beta": 109.13}, "sites": [["Y", "2m", 0.2534, 0, 0.7735], ["Y", "2n", 0.2382, 0.5, 0.2263], ["P", "1a", 0, 0, 0], ["Se", "1f", 0, 0.5, 0.5], ["Se", "1g", 0.5, 0, 0.5], ["S", "1e", 0.5, 0.5, 0]], "relaxed_in": "r²SCAN", "before_relaxation": {"source": "a calculated one from the Alexandria database", "space_group": "P2/m", "cell": {"a": 6.929, "b": 4.005, "c": 7.075, "beta": 109.05}, "sites": [["Y", "2m", 0.2538, 0, 0.7739], ["Y", "2n", 0.2381, 0.5, 0.2258], ["P", "1a", 0, 0, 0], ["Se", "1f", 0, 0.5, 0.5], ["Se", "1g", 0.5, 0, 0.5], ["S", "1e", 0.5, 0.5, 0]]}}, "notes_on_the_results": {"notes": ["Through its 1 P, 3 Se and 2 S, Y1 shares edges with 12 Y, and corners with 6 Y (Y–P/S/Se–Y 180°). Through its 2 P, 3 Se and 1 S, Y2 shares edges with 12 Y, and corners with 6 Y (Y–P/S/Se–Y 180°).", "The relaxed crystal is itself among the listed phases, one from Alexandria.", "No lower state came from starting with parallel spins."]}, "run_times": {"relaxation_and_ground_state": ["The learned potential PET-MAD, first guess at the structure, which DFT may not use (8 atoms): 12 s on 4 vCPUs (AMD EPYC).", "r²SCAN single point, 4 runs (8 atoms): from 10 s (54 k-points, spin-polarised) to 17 s (168 k-points, spin-polarised, light settings) on 4 vCPUs (AMD EPYC), summing to 54 s.", "r²SCAN single point (8 atoms, 480 k-points): 9 s on 16 vCPUs (AMD EPYC).", "r²SCAN relaxation, 2 runs (8 atoms): 9 s (224 k-points, 5 steps) and 18 s (480 k-points, 4 steps) on 16 vCPUs (AMD EPYC).", "r²SCAN single point with band energies (8 atoms, 240 k-points, bands at 324 k-points): 11 s on 16 vCPUs (AMD EPYC).", "Together these used 17 vCPU-minutes."]}}